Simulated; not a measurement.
{"formula": "Sr2CdTeO6", "space_group": "P2_1/c", "property": "barrier to an ion's migration", "of": {"ion": "Sr", "charge": 2, "mechanism": "vacancy", "path": "the easiest"}, "method": {"name": "HSE06 in a supercell, on paths from nudged elastic bands in the learned potential PET-MAD", "program": "The DFT code, with UPET 0.3.1 and ASE 3.30 for the paths", "known_error": "In our tests on 21 barriers of charged defects in insulators, nearly all of them vacancies, HSE06 missed the measured one by 0.16 eV on average and was too low in 17, where r²SCAN missed by 0.13 eV."}, "notes": ["The barrier is the least energy, above the lowest form of one isolated vacancy, at which the hops that were found join into an endless path. The energy to make the vacancy, its binding to other defects, and zero-point motion are left out.", "The supercell has 80 atoms and repeats every 11.5 Å, with the crystal's lattice held. The vacancy is made by removing Sr²⁺, against a uniform background charge, so no polaron goes with it. The lattice is r²SCAN's, and HSE06's own could give another barrier. The potential has no notion of charge, so its own energies may be those of another charge.", "The potential's own figures and the size corrections come from structures that the learned potential PET-MAD relaxed and DFT didn't. The potential was trained on r²SCAN, and has no notion of charge.", "Each energy has its own size correction, for the strain between the defect and its periodic copies, which the potential finds in a cell of 320 atoms. By a sum over point charges, the charge's interaction with its copies makes the barrier too high by about 0.8 eV divided by the static permittivity, which wasn't calculated.", "HSE06 samples the supercell's whole zone with one special k-point.", "Fixed settings of the search for hops, unless a run says otherwise: BFGS relaxes the defect's forms to 0.015 eV/Å or for 150 steps, whichever comes first. Each hop is first relaxed halfway along, in up to 5 of the roomiest ways past the atoms in between. Only hops that may bear on a barrier, and a few more, get a band, by one of those ways. Another way gets one only if its middle lies below that band's top, so a lower way can be missed. A band starts with 5 to 9 images between its ends, and has springs of 1 eV/Å² and the improved tangent. FIRE moves it to 0.3 eV/Å or for 25 steps, and then, with its top image climbing and looser limits for the others, to 0.04 eV/Å or for 80 steps. A band that passes a resting place is split there. A top image that hasn't settled is then moved on its own, by BFGS. A hop is given up if its ends relax to other places, if over 0.12 eV/Å is left on its top image, or if an atom jumps over 2.2 Å between images. In a larger cell BFGS relaxes each form and saddle to 0.01 eV/Å or for 110 steps, with a saddle kept from moving along its unstable mode, or along its band if none is found. It counts as lost there if its fastest atom's distance to one of its 4 nearest neighbours changes by over 0.3 Å. Any band still running 120 minutes into the search is stopped, and so is any relaxation at 180 minutes.", "Fixed settings of the denser bands in PET-MAD: up to 12 hops that still have no saddle, and may decide the easiest path or the barrier that was asked for, get such bands from two starts, and keep the lower. Those have 7 to 35 images between their ends, whatever number the run has set, and springs of 5 eV/Å². FIRE moves them whole for up to 250 steps, and only then do their top images climb, by BFGS. They are given up 220 minutes into the search, and in this potential the search's other two limits on time are 180 minutes longer than usual.", "Fixed settings of DFT's correction of a hop: it takes up to 10 quasi-Newton steps, which start from the potential's force constants and move no atom over 0.2 Å. They end once the next is predicted to change the energy by under 0.02 eV, or 0.06 after the last that is allowed, and that change is added. A saddle whose first forces reach 0.15 eV/Å (rms) is also tested by a step off it, if any step is left. HSE06 takes its own such steps after the semilocal functional's, from that one's geometry and force constants wherever it has settled the cell.", "The values leave out spin–orbit coupling.", "The remaining notes are on the crystal's structure and ground state.", "The gap in r²SCAN is typically 20 to 30% too narrow, by our tests."], "values": {"barrier_eV": 2.53, "path_crosses_the_crystal": "along [101]", "hops_calculated_in_DFT": [{"between": "two Sr sites", "length_Å": 4.1, "saddle_above_the_lowest_form_eV": 2.51}, {"between": "two Sr sites", "length_Å": 4.12, "saddle_above_the_lowest_form_eV": 2.53}, {"between": "two Sr sites", "length_Å": 4.18, "direction": "along ⟨110⟩", "saddle_above_the_lowest_form_eV": 2.55}, {"between": "two Sr sites", "length_Å": 4.04, "direction": "along ⟨110⟩", "saddle_above_the_lowest_form_eV": 2.75}], "neighbours_of_the_moving_ion": {"at_the_limiting_saddle": "4 O at 2.28 to 2.39 Å and 2 Cd at 3.07 Å", "nearest_other_atom_there": "Te at 3.15 Å", "nearest_O_there_had_they_not_moved": "1.77 to 2.40 Å", "nearest_O_when_it_is_on_its_lattice_site": "8 at 2.51 to 2.89 Å"}, "size_correction_in_the_barrier_eV": -0.15, "by_the_learned_potential_alone": {"barrier_eV": 2.7, "energies_along_the_limiting_hop_without_size_correction_eV": [0.0, 0.28, 0.97, 2.1, 2.85, 2.14, 1.03, 0.3, 0.0], "limiting_hop_bows_by_Å": 0.1}}, "structure": {"cell": {"a": 5.77, "b": 5.847, "c": 10.006, "beta": 125.3}, "sites": [["Sr", "4e", 0.2409, 0.0397, 0.7494], ["Cd", "2a", 0, 0, 0], ["Te", "2d", 0.5, 0, 0.5], ["O", "4e", 0.1927, 0.1903, 0.4613], ["O", "4e", 0.2685, 0.7318, 0.4544], ["O", "4e", 0.351, 0.0253, 0.2711]], "relaxed_in": "r²SCAN", "starting_structure": "a calculated one from the Open Quantum Materials Database"}, "ground_state": {"method": "r²SCAN", "program": "dft", "energy_above_hull_meV_per_atom": 0, "magnetic_order": "none"}, "notes_on_the_results": {"notes": ["For comparison, r²SCAN by the DFT code puts the limiting saddle 2.64 eV above the same form of the vacancy, with the same correction for the cell's size, where HSE06 has 2.53.", "On the vacancy as r²SCAN had relaxed it, HSE06 found forces of 0.22 eV/Å (rms), and took 1 step, which moved atoms by up to 0.03 Å. On the saddle as r²SCAN had relaxed it, HSE06 found forces of 0.22 eV/Å (rms), and took 1 step, which moved atoms by up to 0.04 Å.", "HSE06's barrier was sought only for the easiest path. In the semilocal functional, the easiest path takes 2.64 eV, and joining hops into one network in all three directions takes 2.67 eV, by a calculation that rests partly on structures which only the potential relaxed.", "In the supercell the potential has 2.85 eV for the saddle that limits its own easiest path, and on the same structures, with no atom moved, a second potential, PET-OMat, has 2.75 eV.", "The search follows a limited number of forms and hops, and can miss a lower path. Of 8 candidate hops, 4 were followed to a saddle. The search dropped 4 of the 8 beforehand, for lying over about 5 eV halfway or for sliding to another resting place."]}, "run_times": {"this_property": ["HSE06 single point, 15 runs: from 19 s (20 atoms, 24 k-points) to 70 s (79 atoms, 1 k-point, charged cell) on 16 vCPUs, summing to 13 min.", "r²SCAN single point, 11 runs: from 19 s (20 atoms, 24 k-points) to 28 s (79 atoms, 1 k-point, charged cell) on 4 vCPUs, summing to 4.4 min.", "The learned potential PET-MAD, relaxations and nudged elastic bands for a vacancy's hops, then single points of the smaller cell in PET-OMat (79 atoms, at least 4 paths, minima and saddles relaxed again with 319 atoms): 16 min on 16 vCPUs (AMD EPYC).", "The learned potential PET-MAD, finite-difference Hessian to precondition DFT's steps, 5 runs (79 atoms): 52 to 57 s each on 4 vCPUs (Intel Xeon), summing to 4.5 min.", "Together these used 8.4 vCPU-hours."]}}